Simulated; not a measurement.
{"formula": "InSbSe2", "space_group": "R-3m", "property": "vacancy", "of": {"defect": "In vacancy", "charge": 0}, "method": {"name": "r²SCAN+rVV10 supercell, relaxed in a fixed cell", "program": "dft", "known_error": "In 25 pure metals the vacancy's energy was 0.3 eV from the measured one on average and up to 1.1 eV off; no alloy or metallic compound was checked, and of magnetic compounds only two oxides, whose O vacancies were 0.3 and 0.9 eV too high."}, "notes": ["It is in a supercell of 48 atoms that repeats every 11.2 Å.", "Its cell was run without spin, so no moment was looked for.", "In the compound the chemical potential of In is at most its element's, and wherever it is lower, the vacancy costs less by as much.", "The values leave out spin–orbit coupling."], "caution": "Some of these results are doubtful; see the notes after them.", "values": {"formation_energy_with_its_atom_put_in_its_element_eV": 0.28, "the_same_with_no_atom_moved_eV": 0.37, "element_as": "fcc In (space group Fm-3m)", "change_of_net_moment_muB": null}, "structure": {"cell": {"a": 4.182, "c": 21.112}, "sites": [["In", "3a", 0, 0, 0], ["Sb", "3b", 0, 0, 0.5], ["Se", "6c", 0, 0, 0.2445]], "relaxed_in": "r²SCAN+rVV10", "starting_structure": "a calculated one from the Alexandria database"}, "ground_state": {"method": "r²SCAN+rVV10", "program": "dft", "energy_above_hull_meV_per_atom": 162, "magnetic_order": "none"}, "notes_on_the_results": {"notes": ["The energy with no atom moved is rough, since it adds the gain by relaxing as found on the relaxation's coarser k-points.", "Relaxing moves the nearest atoms: 6 Se by 0.01 Å outwards.", "The final run's finer k-points lowered the vacancy's energy by 0.08 eV, which is included. A learned potential (PET-OMat) gave DFT its first guess, and found no other low minimum by pushing the atoms around this vacancy."]}, "run_times": {"this_property": ["The learned potential PET-OMat, relaxations of a supercell with a vacancy (47 atoms, 1 defect position): 22 s on 16 vCPUs (AMD EPYC).", "r²SCAN+rVV10 relaxation in a fixed cell, 2 runs (16 k-points): 42 s (47 atoms, 5 steps) and 46 s (48 atoms, 4 steps) on 16 vCPUs (Intel Xeon).", "r²SCAN+rVV10 single point, 2 runs (4 atoms): 10 s (192 k-points) and 53 s (1,440 k-points) on 4 vCPUs (Intel Xeon).", "r²SCAN+rVV10 single point, 2 runs (47 atoms): 32 s (16 k-points) and 1.9 min (120 k-points) on 16 vCPUs (Intel Xeon).", "Together these used 72 vCPU-minutes.", "Its runs, timed or not, include those on the perfect crystal, but not any shared ones behind its element's energy."]}}